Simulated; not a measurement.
{"formula": "Ca2AuP", "space_group": "R3m", "property": "relaxed structure and formation energy", "method": {"name": "r²SCAN+rVV10", "program": "our DFT code"}, "notes": ["A learned potential took the relaxation's first steps, and DFT finished it. No distortion of lower symmetry was looked for, except any that an order of spins or orbitals brings, so the crystal may be unstable against one.", "The values with spin–orbit coupling rest on a further run, with no atom moved. All the others leave it out. In our tests on six compounds, our DFT code and VASP differed by 0.01 eV per atom on average in the coupling's effect on the formation energy.", "The hull is built from a list of measured and predicted phases of these elements, in the same method. Most of those were relaxed by a learned potential and then loosely by DFT, which in a few left the potential's cell as it was.", "In our tests the cohesive energies of 22 transition metals missed by 0.4 eV per atom on average, and a compound carries its elements' errors in proportion.", "A label such as Ca1 counts that element's sites, in the structure's order.", "The formation energy is relative to fcc Ca, fcc Au and black P (measured enthalpies usually start from red P or else from white P, which lies higher).", "With spin–orbit coupling a gap in r²SCAN+rVV10 is usually too narrow, so it needn't be nearer the real one than the gap without."], "caution": "Some of these results are doubtful; see the notes after them.", "structure": {"cell": {"a": 4.192, "c": 20.902}, "sites": [["Ca", "3a", 0, 0, 0], ["Ca", "3a", 0, 0, 0.1953], ["Au", "3a", 0, 0, 0.4319], ["P", "3a", 0, 0, 0.5965]], "relaxed_in": "r²SCAN+rVV10", "before_relaxation": {"source": "a calculated one from the Alexandria database", "space_group": "R3m", "cell": {"a": 4.217, "c": 21.308}, "sites": [["Ca", "3a", 0, 0, 0], ["Ca", "3a", 0, 0, 0.1971], ["Au", "3a", 0, 0, 0.4325], ["P", "3a", 0, 0, 0.5975]]}}, "values": {"formation_energy_eV_per_atom": -0.974, "energy_above_hull_meV_per_atom": 142, "cohesive_energy_eV_per_atom": 3.92, "band_gap_eV": 0.45, "gap_is_direct": false, "least_direct_gap_eV": 0.72, "density_g_per_cm3": 4.83, "volume_Å3_per_atom": 26.5, "magnetic_order": "none", "formation_energy_with_spin_orbit_eV_per_atom": -0.949, "band_gap_with_spin_orbit_eV": 0.3, "least_direct_gap_with_spin_orbit_eV": 0.6, "dimensions_of_bonding": 3, "is_polar": true, "nearest_neighbours_Å": {"Ca–P": 2.81, "Ca–Au": 3.15}, "neighbours": {"Ca1": "3 P at 2.83 Å and 3 Au at 3.18 Å", "Ca2": "3 P at 2.81 Å and 3 Au at 3.15 Å", "Au": "6 Ca (3 at 3.15 and 3 at 3.18 Å)", "P": "6 Ca (3 at 2.81 and 3 at 2.83 Å) [PCa₆ octahedron, angles 84 to 97°]"}, "shortest_distances_of_other_pairs_Å": {"Ca–Ca": 3.77}, "lowest_mixture_of_other_formulas": [{"formula": "Ca3Au5", "space_group": "P-62m", "share_of_atoms": 0.364, "formation_energy_eV_per_atom": -0.761, "structure_is_from": "Alexandria"}, {"formula": "Ca4P3", "space_group": "Pbam", "share_of_atoms": 0.318, "formation_energy_eV_per_atom": -1.353, "structure_is_by_analogy": true}, {"formula": "Ca8AuP5", "space_group": "I-4", "share_of_atoms": 0.318, "formation_energy_eV_per_atom": -1.283, "structure_is_by_analogy": true}], "energy_above_that_mixture_meV_per_atom": 142}, "notes_on_the_results": {"notes": ["With a gap as narrow as this crystal's, r²SCAN+rVV10 can put the wrong valley lowest, as it does in Ge.", "Through its 3 P, each Ca shares edges with 3 Ca, and corners with 9 Ca (Ca–P–Ca 96 to 179°). That count leaves out Au.", "Another structure of this formula, one from Alexandria in space group P2_1/m, lies 117 meV per atom below the crystal. That structure has a formation energy of −1.091 eV per atom and 23.3 Å³ per atom, and is listed with 8 atoms in its primitive cell. On its own mesh of k-points, that structure's gap is 0.9 eV in r²SCAN+rVV10 (a full calculation, which looks between those k-points, may find it up to 1 eV narrower, or closed).", "No moments survive from a start with parallel spins.", "The band gap is indirect, from Γ to a point near k = (0, 0.5, 0.74). The least direct gap lies at a point near k = (0, 0.5, 0.74). Here k is in the reciprocal axes of the conventional cell.", "In r²SCAN+rVV10, a gap as narrow as this crystal's is often half the real one, or less."], "on_the_method": {"known_error": "On compounds with a large volume per atom in our tests, it missed measured formation enthalpies by 0.06 eV per atom and volumes by 1.7% on average. Its competing phases and elements may have used any of our builds. Put on one zero, their energies agreed within 0.13 meV per atom in nine of ten, but about one magnetic run in fifty ended in another state."}}, "run_times": {"relaxation_and_ground_state": ["The learned potential PET-MAD, first guess at the structure, which DFT may not use (4 atoms): 14 s on 4 vCPUs (Intel Xeon).", "Our DFT code, r²SCAN+rVV10 single point, 3 runs (4 atoms): from 4 s (108 k-points) to 9 s (108 k-points, spin-polarised) on 4 vCPUs (Intel Xeon), summing to 21 s.", "Our DFT code, r²SCAN+rVV10 relaxation (4 atoms, 196 k-points, 5 steps): 12 s on 4 vCPUs (Intel Xeon).", "Our DFT code, r²SCAN+rVV10 single point with band energies, 3 runs (4 atoms, 242 k-points): from 8 s (bands at 24 k-points) to 17 s (bands at 150 k-points) on 4 vCPUs (Intel Xeon), summing to 37 s.", "Our DFT code, r²SCAN+rVV10+SOC single point with band energies (4 atoms, 108 k-points, bands at 11 k-points): 12 s on 4 vCPUs (Intel Xeon).", "Our DFT code, r²SCAN+rVV10+SOC single point with band energies (4 atoms, 108 k-points, with a search for the band edges over many further k-points): 8 s on 16 vCPUs (Intel Xeon).", "Together these used 8.5 vCPU-minutes."]}}